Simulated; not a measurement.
{"material": "amorphous Si₈₂Al₁₀Ba₈ oxynitride with 69% N", "nominal_atomic_percent": {"Al": 4.18, "Ba": 3.35, "N": 40.13, "O": 18.03, "Si": 34.3}, "how_its_cells_were_made": "The learned potential PET-MAD-S 1.6 cooled 6 melts of about 100 atoms (starting temperature 3700 to 4200 K) at 80 to 93 K/ps, with its pressure corrected to DFT's, to 45% of their starting temperature, and then to 300 K in a few ps. VASP, in r²SCAN+rVV10 without spin, then relaxed each glass's atoms and volume at 0 K. Springs kept the hot anions from pairing. So fast a quench leaves more disorder than a real glass has, and the composition may really crystallise or unmix.", "cell": "Number 5 of 6. One cell's values scatter about the glass's.", "atoms_in_the_cell": {"Al": 5, "Ba": 3, "N": 41, "O": 19, "Si": 35}, "structure": {"method": "A learned potential's quench, last relaxed in r²SCAN+rVV10 by our DFT code.", "cubic_cell_side_angstrom": 10.718, "positions_angstrom": {"Al": [[6.18, 7.46, 0.56], [8.94, 7.74, 1.31], [3.4, 7.0, 2.61], [2.71, 1.42, 2.32], [3.14, 0.74, 8.72]], "Ba": [[1.9, 6.45, 5.94], [3.79, 5.96, 9.19], [8.6, 3.47, 6.14]], "N": [[1.11, 9.21, 10.28], [10.7, 7.82, 1.65], [3.48, 10.49, 2.66], [1.83, 10.37, 7.79], [0.01, 3.53, 10.24], [8.0, 7.34, 7.79], [8.5, 2.33, 8.59], [8.56, 8.79, 5.63], [5.95, 9.73, 3.57], [2.83, 5.2, 2.94], [6.08, 8.66, 9.81], [2.4, 6.73, 0.92], [2.44, 2.39, 8.99], [5.94, 2.92, 6.78], [8.44, 0.25, 3.59], [10.48, 8.25, 7.87], [6.12, 0.7, 8.72], [6.42, 4.51, 2.4], [6.49, 1.62, 2.7], [8.3, 10.0, 8.39], [10.54, 9.39, 4.01], [8.42, 4.24, 0.25], [1.7, 1.36, 0.72], [1.58, 4.79, 8.11], [0.29, 6.57, 9.89], [6.28, 0.35, 5.65], [2.2, 8.17, 3.47], [3.85, 9.39, 5.39], [0.25, 4.76, 1.98], [0.96, 2.23, 6.69], [3.99, 0.83, 7.11], [5.93, 8.07, 6.1], [2.28, 2.49, 3.82], [8.6, 7.75, 10.2], [0.33, 4.22, 4.91], [10.17, 0.05, 6.55], [7.12, 6.2, 4.91], [1.88, 10.65, 5.05], [9.47, 5.11, 8.5], [10.6, 1.45, 4.13], [7.52, 6.55, 1.73]], "O": [[4.86, 5.55, 6.34], [8.34, 8.48, 2.79], [0.08, 0.75, 9.32], [5.96, 5.78, 10.62], [8.85, 4.89, 3.49], [9.43, 2.47, 1.93], [3.83, 10.37, 9.84], [6.0, 2.61, 0.56], [4.58, 6.88, 3.97], [7.88, 0.73, 0.04], [3.23, 3.65, 6.53], [2.48, 7.82, 8.17], [4.83, 8.17, 1.61], [4.07, 2.84, 2.21], [4.7, 3.8, 4.46], [10.28, 0.09, 1.42], [0.02, 6.68, 4.04], [5.66, 10.59, 0.87], [2.38, 4.05, 0.41]], "Si": [[9.74, 1.05, 2.7], [8.99, 3.69, 9.4], [9.34, 9.37, 7.12], [2.81, 9.64, 4.02], [1.89, 5.18, 1.52], [2.03, 3.27, 7.58], [0.92, 2.65, 4.84], [4.93, 9.73, 2.21], [0.36, 5.05, 9.17], [7.85, 0.84, 9.04], [10.48, 5.11, 3.63], [5.62, 1.28, 7.04], [1.65, 2.74, 10.44], [5.46, 6.64, 5.25], [8.85, 9.33, 4.01], [0.5, 0.82, 7.67], [1.02, 7.62, 0.34], [0.53, 8.05, 3.22], [2.95, 10.48, 6.36], [5.4, 10.21, 9.75], [7.08, 5.09, 0.87], [4.78, 3.87, 6.1], [7.43, 5.68, 3.28], [6.8, 0.48, 3.96], [0.21, 10.72, 4.99], [6.7, 1.2, 1.02], [7.61, 8.52, 9.04], [7.57, 7.53, 6.15], [1.3, 8.83, 8.55], [0.61, 0.09, 0.11], [5.52, 9.51, 5.26], [5.7, 3.02, 2.16], [9.52, 6.98, 8.87], [9.88, 3.79, 1.09], [3.37, 3.73, 3.51]]}}, "density": {"method": "The volume that VASP's r²SCAN+rVV10 gave after the learned potential's quench.", "known_error": "It was 4% from the measured density (root mean square) in 45 oxide glasses and dense films.", "g_per_cm3": 3.25}, "thermal_conductivity": {"method": "Calculated by the harmonic theory of Allen and Feldman, in r²SCAN+rVV10 without spin, by our plane-wave PAW DFT code. That relaxed the cell's atoms again at its volume, to 0.003 eV/Å, and found its force constants by perturbation theory, at 500 eV and Γ. They were interpolated to 4×4×4 wavevectors, with the long-ranged forces of the Born charges. A mode's diffusivity sums its couplings to the others by the heat flux, and we gave that sum's delta function a Gaussian's standard deviation of 1.6 meV, which is four spacings of the lower half of the modes. The modes have Bose–Einstein statistics, and the structure is frozen at every temperature. Anharmonicity, the long free paths of sound waves, any electrons' heat and a film's interfaces are left out.", "known_error": "It usually reads low, and it failed its check on films. For about 55 bulk oxide glasses at room temperature, it gave a median 0.8 of the measured value, and 0.65 to 1.1 for eight in ten. About a quarter of those were measured as diffusivities, which we multiplied by our own heat capacities. For 19 oxide and nitride films the median was 0.8 too, but that range was 0.5 to 1.6, and it predicted the changes between one laboratory's films no better than assuming none. In–Zn and In–Ga–Zn oxides read 0.45 to 0.75, and no oxide of Hf or Zr could be checked. Other temperatures are nearly unchecked, and the cold values can be much lower still, as Si₃N₄'s was at 100 K.", "at_300_k_w_per_m_k": 1.13, "along_x_y_and_z_at_300_k_w_per_m_k": [1.04, 1.25, 1.11], "by_temperature_w_per_m_k": {"100 K": 0.416, "150 K": 0.676, "200 K": 0.874, "250 K": 1.02, "300 K": 1.13, "400 K": 1.28, "500 K": 1.38, "600 K": 1.43}}, "dielectric_response": {"method": "Perturbation theory in r²SCAN+rVV10 by our DFT code, on a shifted 2×2×2 mesh, with the ions' part from the harmonic modes at Γ. One soft mode can dominate that part in a cell.", "known_error": "These weren't themselves checked against measurements. In 356 oxide cells both constants were a median 2% above those of a method in VASP, whose static constant erred by about 25% against measured oxides. That one was 1.6 to 1.8 times too high for five of nine films with much La or Zr, and only 0.4 to 0.6 of the four highest measured constants, those of Nb₂O₅, SrTa₂O₆, LaLuO₃ and a bismuth borate.", "electronic_dielectric_constant": 3.58, "static_dielectric_constant": 8.87, "mean_born_charges_e": {"Al": 2.83, "Ba": 2.76, "N": -2.35, "O": -2.01, "Si": 3.2}}, "run_times": ["r²SCAN+rVV10 relaxation, perturbation theory with a field and Allen–Feldman sums in our DFT code (103 atoms): 571 s on 16 vCPUs (AMD EPYC)."]}